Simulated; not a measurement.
{"formula": "YPd2B2C", "space_group": "I4/mmm", "property": "orbital make-up of the electronic states", "method": {"name": "r²SCAN, with Löwdin's projections of the states", "program": "our DFT code", "known_error": "In our tests on 61 crystals, our DFT code and VASP agreed within 0.05 eV on a centre and 1 point on a share nine times in ten, but another choice of orbitals often changes a share by 10 to 60% of itself, and typically moves a centre by 0.1 eV, or by 0.3 for an early metal's d and 0.7 for a metal's p."}, "notes": ["Our DFT code projects the states on free atoms' orbitals, made orthogonal by Löwdin's method, and our own script averages over energy, so counts and shares are approximate.", "A shell's centre is the mean energy of the middle 80% of its filled states, over all its element's atoms, and its marks are the means around their 10% and 90% points. Its count includes its share of the bonds, so a formally empty shell has one too.", "Energies are from the Fermi level, and states are counted down to −12 eV, or −17 for Y 4d, B 2p and C 2p. A shell may have gaps between its marks, so its centre is a mean and needn't be a level. Weight in a distant band can pull a mark far out, and the centre too.", "Densities of states are of both spins, and are converged to about 5%, except beside narrow peaks and in dips. Those at the Fermi level are averaged over about 0.1 eV, so beside a steep edge they take in its tail.", "The rest of the states lies in shells that aren't named, such as most elements' outer s, or in no orbital, as between the atoms. Most metals' empty p shells aren't projected on, so their neighbours' counts and shares take in part of that weight.", "The d shell of Y is wide enough to take in part of the neighbours' states, so its weight in the filled states and at the Fermi level can be too high."], "structure": {"cell": {"a": 3.751, "c": 10.8}, "sites": [["Y", "2a", 0, 0, 0], ["Pd", "4d", 0, 0.5, 0.25], ["B", "4e", 0, 0, 0.364], ["C", "2b", 0, 0, 0.5]], "relaxed_in": "r²SCAN", "starting_structure": "a calculated one from the Materials Cloud three-dimensional crystals database, as copied in the data set Massive Atomic Diversity"}, "values": {"filled_shells": {"Y 4d": {"electrons_per_atom": 1.8, "centre_eV": -3.58, "lower_mark_eV": -10.3, "upper_mark_eV": -0.4}, "Pd 4d": {"electrons_per_atom": 9.1, "centre_eV": -4.21, "lower_mark_eV": -6.6, "upper_mark_eV": -2.3}, "B 2p": {"electrons_per_atom": 2.5, "centre_eV": -5.18, "lower_mark_eV": -9.3, "upper_mark_eV": -1.6}, "C 2p": {"electrons_per_atom": 3.4, "centre_eV": -5.15, "lower_mark_eV": -9.9, "upper_mark_eV": -2.0}}, "states_at_the_fermi_level_per_eV_per_atom": 0.47, "mean_states_per_eV_per_atom_in_ranges_from_the_fermi_level": {"−1.5 to 0 eV": 0.23, "−0.3 to 0 eV": 0.33, "0 to 0.3 eV": 0.5, "0 to 1.5 eV": 0.34}, "shares_at_the_fermi_level_percent": {"Y 4d": 27, "Pd 4d": 27, "B 2p": 22, "C 2p": 5, "the rest": 19}, "states_at_the_fermi_level_per_eV_per_atom_of_its_element": {"Y 4d": 0.77, "Pd 4d": 0.39, "B 2p": 0.31, "C 2p": 0.13}}, "ground_state": {"method": "r²SCAN", "program": "our DFT code", "energy_above_hull_meV_per_atom": 64, "magnetic_order": "none"}, "notes_on_the_results": {"notes": ["Within 1.5 eV of the Fermi level the density of states, per eV and atom and averaged over about 0.1 eV, is highest (0.50) at +0.05 eV. It stays above half of that from −0.23 to +0.97 eV. Within 1.5 eV of the Fermi level it is lowest (0.17) at −0.45 eV."]}, "run_times": {"this_property": ["Our DFT code, r²SCAN single point with density of states (6 atoms, 10×10×10 k-mesh, 19×19×19 k-mesh for the density of states): 8 s on 16 vCPUs (AMD EPYC)."]}}